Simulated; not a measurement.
{"formula": "NiCoAsO6", "space_group": "P-31c", "property": "surface energy and work function", "of": {"face": "(2 -1 -1 2)", "termination": "half a plane of NiO2, with 2 O at 0.18 Å beneath it as cut"}, "method": {"name": "r²SCAN on a slab", "program": "dft", "known_error": "In our r²SCAN tests on four faces of Fe and Ni, work functions were 0.25 to 1.0 eV too low, and Fe's mean surface energy matched measurement; other magnets' are untested."}, "notes": ["The slab was started in the crystal's magnetic order, and no other was tried at the face.", "The surface stress is rough: in our test on one face of a metal, it went from 0.8 to 1.9 N/m with the mesh and the thickness.", "The moments are sizes, for each element's outermost atoms, however deep those lie. Each is within a sphere whose radius is about 0.4 of its atom's shortest bond, so a change in that bond at the face changes the value by that alone.", "The cut leaves half of one plane on each side, and a face that ends in a whole plane can have very different values.", "The cut breaks 10.0 Ni–O (2.02 Å), 7.5 As–O (1.83 Å) and 7.5 Co–O (1.84 Å) bonds per nm², for the two new faces together.", "In r²SCAN+U (U = 2.4 eV on Ni and 2.3 eV on Co) the crystal is a metal. Here it's relaxed and cut without the U, which our slabs keep only for closed shells, or for magnets with a clear gap. The slab's d or f electrons may still have settled in other orbitals than the crystal's, which isn't checked directly.", "The slab's atoms weren't shaken in DFT, so any distortion that orders the orbitals at the face may have been missed. In our tests with a U on six faces whose ions have a choice of orbitals, shaking lowered two surface energies, by 12 and 23%.", "The slab is bare and stoichiometric. A learned potential (PET-OMat) chose its cut and starting positions, from which r²SCAN relaxed it, with its middle held. A reconstruction may have been missed, and no other thickness was tried.", "The remaining notes are on the crystal's structure and ground state.", "Without a U, r²SCAN can turn an insulating oxide or halide with moments into a metal.", "r²SCAN can give a metal moments that are too large, or that the real one lacks, and can choose the wrong order."], "caution": "Some of these results are doubtful; see the notes after them.", "structure": {"cell": {"a": 4.768, "c": 8.459}, "sites": [["Ni", "2b", 0, 0, 0], ["Co", "2c", "1/3", "2/3", 0.25], ["As", "2d", "2/3", "1/3", 0.25], ["O", "12i", 0.0031, 0.3538, 0.6333]], "relaxed_in": "r²SCAN", "starting_structure": "a calculated one from the Alexandria database", "slab": {"atoms": 90, "thickness_A": 10.4, "surface_cell": {"a": 8.26, "b": 9.71, "gamma": 90.0}}}, "values": {"surface_energy_J_per_m2": 1.14, "work_function_eV": 6.91, "tensile_surface_stress_averaged_over_directions_N_per_m": 0.4, "outer_atoms_move_out_from_slab_middle_A": {"O": -0.03, "Ni": -0.16}, "moment_within_spheres_of_topmost_atoms_μB": {"Ni": 1.7, "Co": 1.9}, "their_moment_within_spheres_in_the_crystal_μB": {"Ni": 1.79, "Co": 0.76}}, "ground_state": {"method": "r²SCAN", "program": "dft", "energy_above_hull_meV_per_atom": 60, "magnetic_order": "ferromagnetic"}, "notes_on_the_results": {"notes": ["Relaxing forms new O–O bonds of 1.28 Å.", "It moves O atoms by up to 2.9 Å, so the values are of a face that has rearranged, and may no longer end as it was cut.", "The remaining notes are on the crystal's structure and ground state.", "The Ni and Co ions lie on a symmetry axis and, by a rough count from the net moment, may have their d level partly filled. Uniform strains that split it led to no clearly lower state, but no run started from a Jahn–Teller distortion that alternates from ion to ion. So r²SCAN could have missed a gap that needs such a distortion, or an order of the orbitals or charges."]}, "run_times": {"this_property": ["The learned potential PET-OMat, first guess at the structure, which DFT may not use (18 atoms): 10 s on 4 vCPUs (AMD EPYC).", "The learned potential PET-OMat, screening and relaxations of candidate slabs, 4 runs: from 49 s (at most 96 atoms, 1 face) to 6.6 min (at most 96 atoms, 10 faces) on 16 vCPUs (AMD EPYC), summing to 12 min.", "r²SCAN relaxation in a fixed cell, 5 runs (spin-polarised, cell with vacuum): from 99 s (36 atoms, 64 k-points, 5 steps) to 11 min (90 atoms, 20 k-points, 8 steps) on 16 vCPUs, summing to 22 min.", "r²SCAN single point, 9 runs (spin-polarised): from 38 s (18 atoms, 1,152 k-points) to 9.0 min (72 atoms, 84 k-points, cell with vacuum) on 16 vCPUs (Intel Xeon), summing to 37 min.", "Together these used 19 vCPU-hours.", "These runs were for 5 cuts of its faces together."]}}